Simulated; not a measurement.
{"formula": "Rb3Tl2Cl3F2", "space_group": "I4/mmm", "property": "Bader charges", "method": {"name": "r²SCAN+rVV10, with Bader's analysis of the density", "program": "our DFT code", "known_error": "In our tests on over 100 crystals, our DFT code's and VASP's mean charges of an element differed by 0.01 e in the median, and by about 0.3 e at most, in perchlorates, where our DFT code's match a calculation with all the electrons."}, "notes": ["A Bader charge is not an oxidation state: in a salt it's usually smaller, and in an alloy it also counts how the atoms share the space.", "Our own script averages the atoms' charges, and gives any maximum of the density on a bond between two like atoms of a non-metal or metalloid to those atoms.", "The values leave out spin–orbit coupling.", "The remaining notes are on the crystal's structure and ground state.", "Without spin–orbit coupling, the gap in r²SCAN+rVV10 of a halide of Tl or Pb is typically about 10% too narrow.", "With spin–orbit coupling a gap in r²SCAN+rVV10 is usually too narrow, so it needn't be nearer the real one than the gap without."], "structure": {"cell": {"a": 4.526, "c": 32.451}, "sites": [["Rb", "2a", 0, 0, 0], ["Rb", "4e", 0, 0, 0.398], ["Tl", "4e", 0, 0, 0.2121], ["Cl", "2b", 0, 0, 0.5], ["Cl", "4e", 0, 0, 0.0998], ["F", "4d", 0, 0.5, 0.25]], "relaxed_in": "r²SCAN+rVV10", "starting_structure": "a calculated one from the Alexandria database"}, "values": {"mean_charges_e": {"Rb": 0.85, "Tl": 0.8, "Cl": -0.85, "F": -0.81}, "mean_basin_volumes_Å3": {"Rb": 28.6, "Tl": 35.3, "Cl": 38.9, "F": 16.9}}, "ground_state": {"method": "r²SCAN+rVV10", "program": "our DFT code", "energy_above_hull_meV_per_atom": 82, "magnetic_order": "none"}, "notes_on_the_results": {"notes": ["The basins leave out 8% of the cell, where the density is under 0.001 electrons per bohr³."]}, "run_times": {"this_property": ["Our DFT code, r²SCAN+rVV10 single point with Bader charges (10 atoms, 128 k-points): 17 s on 4 vCPUs (AMD EPYC)."]}}